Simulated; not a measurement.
{"formula": "MgGa2SiAs4", "space_group": "I-42m", "property": "band gap", "method": {"name": "HSE06, without phonons or spin–orbit coupling, but for the values that name the coupling", "program": "dft", "known_error": "In our tests on 150 semiconductors to which it gave 1 to 4 eV, HSE06 missed the measured gap by 0.3 eV on average, and was up to about 1 eV too narrow in ionic ones."}, "notes": ["In our tests on 16 gaps under 4 eV, HSE06 with the coupling was 0.2 eV narrower than measured on average, and it can be 1 eV narrower in an ionic crystal."], "structure": {"cell": {"a": 5.769, "c": 11.111}, "sites": [["Mg", "2a", 0, 0, 0], ["Ga", "4d", 0, 0.5, 0.25], ["Si", "2b", 0, 0, 0.5], ["As", "8i", 0.234, 0.234, 0.3751]], "relaxed_in": "r²SCAN", "starting_structure": "a calculated one from the Alexandria database"}, "values": {"band_gap_eV": 1.55, "gap_type": "direct", "valence_top_at": "Γ", "conduction_bottom_at": "Γ", "least_direct_gap_eV": 1.55, "band_gap_with_spin_orbit_eV": 1.48}, "ground_state": {"method": "r²SCAN", "program": "dft", "energy_above_hull_meV_per_atom": 14, "band_gap_eV": 1.19, "magnetic_order": "none"}, "notes_on_the_results": {"notes": ["The gap with spin–orbit coupling is HSE06's, less the 0.07 eV that the coupling takes from the gap in r²SCAN on this structure."]}, "run_times": {"this_property": ["HSE06 single point with band energies (8 atoms, 75 k-points, bands at 2 k-points): 29 s on 16 vCPUs (AMD EPYC).", "r²SCAN+SOC single point with band energies (8 atoms, 75 k-points, with a search for the band edges): 92 s on 16 vCPUs (AMD EPYC).", "Together these used 32 vCPU-minutes.", "Of these, the runs added for a study of the band edges with spin–orbit coupling used 25 vCPU-minutes."]}}